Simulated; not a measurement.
{"formula": "Sc12Ni6Ag", "space_group": "Im-3", "property": "magnetic ground state among collinear orders", "method": {"name": "r²SCAN", "program": "dft", "known_error": "On metals with no moment on V to Ni or in an f shell in our tests, it told rightly whether a magnet has a net moment or is an antiferromagnet in 4 of 7, gave moments to 7 of 18 that have no magnetic order, and made weak magnets' moments several times too large. Its competing phases and elements may have used any of our builds. Put on one zero, their energies agreed within 0.13 meV per atom in nine of ten, but about one magnetic run in fifty ended in another state."}, "notes": ["The moments are spins alone, and a site's is that within a sphere whose radius is about 0.4 of its atom's shortest bond."], "caution": "Some of these results are doubtful; see the notes after them.", "values": {"magnetic_order": "ferromagnetic", "kind_of_order_is_decided_in_this_method": false, "net_moment_μB_per_formula_unit": 3.36, "magnetisation_T": 0.11, "site_moments_μB": {"Sc": 0.09, "Ni": 0.04, "Ag": 0.1}, "spin_polarisation_at_fermi_level_percent": -26, "list_of_orders": [{"order": "parallel spins", "energy_meV_per_magnetic_atom": 0}, {"order": "no moments", "energy_meV_per_magnetic_atom": 6.2}]}, "structure": {"cell": {"a": 8.982}, "sites": [["Sc", "24g", 0, 0.1866, 0.2979], ["Ni", "12e", 0.1312, 0, 0.5], ["Ag", "2a", 0, 0, 0]], "relaxed_in": "r²SCAN", "starting_structure": "a calculated one from the Alexandria database"}, "ground_state": {"method": "r²SCAN", "program": "dft", "energy_above_hull_meV_per_atom": 41}, "notes_on_the_results": {"notes": ["By their coarse meshes of k-points, the list's energies can be several meV off.", "The polarisation is averaged over about 0.1 eV, and is negative since it favours the minority spin.", "The magnetic order is undecided, since a rougher run with opposed spins, which are slight within the atomic spheres, ended near or below parallel spins and wasn't followed up. The values are for the lowest of the other states. DFT often gives a metal weak moments that the real one lacks, so this one's may not be real.", "No state is clearly lower than this one, of those found from eight collinear starts. The list's distances and energies, per Sc or Ag atom, are from rougher runs with fewer k-points, on the structure relaxed from parallel spins. With the full k-points, and relaxed only where that promised a gain, the best other state lies 6.0 meV per Sc or Ag atom higher. One rougher run, whose opposed spins are slight within the atomic spheres, ended 3.7 meV per Sc or Ag atom above parallel spins, and isn't counted among the other states. So parallel spins may lead by less or not at all."]}}